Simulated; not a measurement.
{"fragment": "CH2C(O)CHC(CH2)O", "formula": "C5H5O2", "face": "Pt(111)", "about": "Part of a network of reactions for the thermal atomic layer deposition of Pt on itself. The slab was cut from the crystal at rev-vdW-DF2's lattice (a = 3.954 Å), and is 6.8 Å thick, with its lowest 50% of atoms held. In rev-vdW-DF2's tests of this slab with Cl, CO and an adatom, a finer k-mesh than the energies' moved an energy of adsorption by up to 0.02 eV (1.5%), a wider cell (where the site was the same) by 0.03 eV (1.7%), and more held layers by 0.04 eV (2.7%), where the percentages are of those energies' mean size.", "method": "Plane-wave PAW DFT. rev-vdW-DF2 made the structures and vibrations, from starts that learned potentials proposed, and r²SCAN+rVV10, optB88-vdW and RPBE are single points on those structures. optB88-vdW is close kin to rev-vdW-DF2, so their agreement shows little, and RPBE has no dispersion, so it binds large fragments too weakly. A star marks what is adsorbed. Each fragment is alone in its cell on a clean face, where a film that grows is crowded and rough. Energies are electronic, with no zero-point energy unless they say so. The slab is Pt76, with its lowest 38 atoms held, in a cell of 1.29 nm² by 22.5 Å, with a dipole correction. Its k-mesh is 2×2 shifted for structures and 3×3 shifted for energies, which are extrapolated from a Gaussian smearing of 0.2 eV. Each energy had a search for lower electronic states. rev-vdW-DF2's also tested for a magnet, and the other methods have spin only where it found one. Free molecules and solids were relaxed in rev-vdW-DF2 too, in cells and meshes of their own, and each method has one cutoff for them and the slab. Atoms count as bonded within 1.22 times the sum of their covalent radii plus 0.1 Å, and hollows of different stacking aren't told apart. Wavenumbers are with the slab held still, so by the reduced mass the stretch of a bond to one of its atoms is too low, by up to about half where that atom is much the lighter.", "search": "The learned potential PET-MAD relaxed 112 starts, which were made by docking it at random sites. It then tried 96 changes to the lowest. Another learned potential relaxed 144 more starts. DFT relaxed 2 of the proposed structures.", "known_errors": ["Against 9 binding energies of H, O and small molecules on Ru, Rh and Ir, derived from measurements, the mean absolute error was 0.33 eV (29% of the mean size) in rev-vdW-DF2, 0.49 (43%) in r²SCAN+rVV10, 0.33 (29%) in optB88-vdW and 0.29 (25%) in RPBE. In rev-vdW-DF2, all of them were too strong. RPBE's error is mostly that of NH₃ and two alkanes, which it binds too weakly or not at all. In rev-vdW-DF2, 7 differences between them of over 0.2 eV (0.61 on average) were 25% off, and 100% had the right sign. So rev-vdW-DF2 missed our pass mark (0.2 eV and 25%, with differences under 50% off and 85% right in sign). Trends between faces are barely tested. No measured case had a halogen, a precursor or a large ligand, or was on Mo or a compound.", "A random 75 early fragments were searched again, about three times as hard and from another seed. In rev-vdW-DF2 that found a state over 0.1 eV lower (3% of a mean formation energy) in 6 of them, by at most 0.8 eV. The larger ones among them had had about 50 to 65 starts on PET-MAD, where later ones have 112."], "first_starts_that_became_something_else_on_PET-MAD": {"cyclo[C(O)CH(C(CH2)(O))CH2]*": 3, "cyclo[C(O)CH2CH2C(O)CH]*": 2}, "formation_energy_eV": {"reaction": "5 CH4(g) + 2 H2O(g) → CH2C(O)CHC(CH2)O* + 9.5 H2(g)", "rev-vdW-DF2": 5.42, "r²SCAN+rVV10": 5.65, "optB88-vdW": 5.36, "RPBE": 8.08, "range": "2.72 eV, 44% of their mean size (0.29 eV without RPBE)", "signs": "agree"}, "in_rev-vdW-DF2": {"bonded": "C to 1 Pt (×3); O to 1 Pt (×2)", "bonds_to_the_slab_Å": {"C1–Pt(s)": [2.13], "O5–Pt(s)": [2.16], "C6–Pt(s)": [2.15], "C9–Pt(s)": [2.12], "O12–Pt(s)": [2.16]}, "own_bonds_Å": {"C1–C4": 1.46, "C4–O5": 1.3, "C4–C6": 1.48, "C6–C8": 1.48, "C8–C9": 1.47, "C8–O12": 1.29}, "bader_charge_e": -0.45, "bader_charges_e": {"C1": -0.07, "C4": 0.75, "O5": -1.03, "C6": -0.09, "C8": 0.77, "C9": -0.07, "O12": -1.05}, "work_function_eV": {"clean": 5.95, "with_it": 5.37}, "d_band_centre_of_the_bonded_atoms_when_clean_eV": -2.18, "largest_move_of_a_slab_atom_Å": 0.14, "wavenumbers_cm-1": "80 106 126 231 246 265 346 370 388 411 430 492 589 630 676 770 795 823 890 925 990 998 1002 1009 1135 1230 1290 1340 1369 1404 1413 2990 3008 3033 3073 3106", "poses_and_their_eV_above_it_on_the_structures_mesh": [["C to 1 Pt (×3); O to 1 Pt (×2)", 0.0], ["C to 1 Pt (×3); O to 1 Pt", 0.25]], "structure_Å": "C1 0.00 0.00 2.20; H2 -0.53 0.87 2.60; H3 1.04 -0.11 2.54; C4 -0.72 -1.26 2.19; O5 -0.05 -2.37 2.17; C6 -2.20 -1.38 2.13; H7 -2.57 -2.33 2.54; C8 -3.13 -0.24 2.20; C9 -4.58 -0.49 2.23; H10 -4.88 -1.47 2.61; H11 -5.15 0.34 2.65; O12 -2.71 0.98 2.14; Pt(s) 0.00 0.16 0.08; Pt(s) 0.29 -2.71 0.06; Pt(s) -2.34 -1.59 0.00; Pt(s) -4.92 -0.45 0.14; Pt(s) -2.63 1.33 0.02"}, "run_times": ["a search for a fragment's poses with the learned potential PET-MAD (88 atoms): 958 s on 16 vCPUs (Intel Xeon).", "relaxations with a learned potential, and not DFT (88 atoms): 22 s on one shared H100.", "rev-vdW-DF2 relaxation of a slab, 3 runs (76 to 88 atoms): 85 to 187 s each on 16 vCPUs (AMD EPYC, Intel Xeon).", "rev-vdW-DF2 single point on a slab, with a search for lower electronic states, 3 runs (76 to 88 atoms): 46 to 869 s each on 16 vCPUs (AMD EPYC, Intel Xeon).", "r²SCAN+rVV10 single point on a slab, with a search for lower electronic states, 2 runs (76 to 88 atoms): 208 to 273 s each on 16 vCPUs (AMD EPYC).", "optB88-vdW single point on a slab, with a search for lower electronic states, 2 runs (76 to 88 atoms): 68 to 71 s each on 16 vCPUs (AMD EPYC).", "RPBE single point on a slab, with a search for lower electronic states, 2 runs (76 to 88 atoms): 78 to 84 s each on 16 vCPUs (AMD EPYC, Intel Xeon).", "rev-vdW-DF2 force constants of an adsorbate by finite differences in the DFT code, 2 runs (88 atoms): 670 to 1,427 s each on 16 vCPUs (AMD EPYC, Intel Xeon)."]}